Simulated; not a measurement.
{"formula": "H2Te2O3F4", "space_group": "Fdd2", "property": "refractive index and optical absorption", "method": {"name": "r²SCAN+rVV10 by independent particles, moved to HSE06's gap, without excitons, local fields, phonons or spin–orbit coupling", "program": "dft", "known_error": "In our tests on three crystals of molecules or rare-gas atoms the refractive index was 6 to 9% too high, partly because their relaxed cells are denser than the measured ones."}, "notes": ["If p, d or f levels of Te form a band edge, spin–orbit coupling mixes them, which can shrink the spread between polarisations.", "The onsets rest on HSE06's gap, which is too narrow in such crystals, and leave out excitons, which lower a real edge and so take back much of that error, or reverse it. In our two tests, that gap lay 0.3 and 0.4 eV above the measured edge of absorption.", "Coordinates of k are in the reciprocal axes of the conventional cell.", "The remaining notes are on the crystal's structure and ground state.", "In a crystal of molecules, the gap in r²SCAN+rVV10 was typically 35 to 45% narrower than by G₀W₀ in our tests.", "With spin–orbit coupling a gap in r²SCAN+rVV10 is usually too narrow, so it needn't be nearer the real one than the gap without."], "caution": "Some of these results are doubtful; see the notes after them.", "structure": {"cell": {"a": 11.57, "b": 20.622, "c": 4.681}, "sites": [["H", "16b", 0.1233, 0.1007, 0], ["Te", "16b", 0.1101, 0.4487, 0.9611], ["O", "8a", 0, 0, 0.6737], ["O", "16b", 0.066, 0.3676, 0.1213], ["F", "16b", 0.035, 0.0692, 0.2268], ["F", "16b", 0.0469, 0.21, 0.0587]], "relaxed_in": "r²SCAN+rVV10", "starting_structure": "a measured one from the Crystallography Open Database"}, "values": {"refractive_index_at_long_wavelengths": 1.75, "electronic_permittivity": 3.06, "refractive_index_at_589_nm": 1.78, "refractive_index_at_589_nm_by_polarisation": {"along a": 1.8, "along b": 1.81, "along c": 1.72}, "birefringence_at_long_wavelengths": 0.075, "birefringence_at_589_nm": 0.085, "abbe_number": 39, "onset_of_direct_absorption_at_1_per_μm_eV": 6.15, "onset_above_band_gap_eV": 0.0, "onset_of_direct_absorption_at_10_per_μm_eV": 6.18, "direct_absorption_at_589_nm_per_μm": 0, "efficiency_of_an_ideal_solar_cell_0.5_μm_thick_by_direct_absorption_percent": 0.0}, "ground_state": {"method": "r²SCAN+rVV10", "program": "dft", "energy_above_hull_meV_per_atom": 0, "magnetic_order": "none"}, "notes_on_the_results": {"notes": ["Every transition is moved up by 0.97 eV, which makes the least direct gap 6.15 eV, as in HSE06. That is also its band gap.", "The transition across r²SCAN+rVV10's least direct gap, at the zone-boundary point k = (0.5, 0.5, 0.5), is allowed: its Kane energy 2|p|²/m is 1.17 eV, as a mean over polarisations (0.01 along a, 3.5 along b and 0.00 along c).", "Some polarisation reaches 1 per μm at 6.15 eV, and at 6.34 eV all of them do, a spread of 0.19 eV. By axis, it is first reached at 6.34 eV along a, 6.15 eV along b and 6.25 eV along c.", "Up to 13 eV, the mean ε₂, smoothed by 0.1 eV, has peaks of 4.4 at 7.0 eV, 3.8 at 8.0 eV and 4.0 at 8.9 eV.", "Spin–orbit coupling, which is left out, narrows the least direct gap by 0.13 eV, and may move the onsets by as much."]}, "run_times": {"this_property": ["HSE06 single point (22 atoms, 24 k-points): 18 s on 16 vCPUs (AMD EPYC).", "r²SCAN+rVV10 single point with independent-particle optics (22 atoms, 81 k-points, 142 bands, k·p interpolation between the k-points): 82 s on 4 vCPUs (AMD EPYC).", "r²SCAN+rVV10 single point with independent-particle optics (22 atoms, 81 k-points, 1 k-point for the optics, 40 empty bands): 64 s on 4 vCPUs (AMD EPYC).", "Together these used 15 vCPU-minutes."]}}